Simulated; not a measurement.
{"material": "amorphous La₃₄Al₇Te₅₉ oxide", "family": "optical oxide films and glasses", "design": {"base": "Te", "second": "La", "second_percent": 34, "third": "Al", "third_percent": 7, "fourth": null, "fourth_percent": 0}, "nominal_atomic_percent": {"Al": 2.5, "La": 12.16, "O": 64.22, "Te": 21.11}, "method": "One cell of this glass, which learned potentials quenched from the melt and DFT then relaxed. One cell's values scatter about the glass's. Springs kept the hot anions from pairing. So fast a quench leaves more disorder than a real glass has, and the composition may really crystallise or unmix. VASP then calculated the cells in r²SCAN+rVV10 at one k-point, without spin. A cell counts as relaxed if no force is over 0.15 eV/Å. A learned potential proposes how the ions follow a strain or a field, and directions in which it slides are pinned. That can leave one cell's modulus a fifth too high. The moduli are Voigt's averages, an upper bound. Neighbours are counted within 1.32 times the cation's usual distance to its three nearest anions, and their means are over the cations. The mean bond length averages each kind of bond's median. The formation energy is from the elements' crystals and molecules, whose runs had their own cutoff and k-meshes, with no correction. The electrons' responses are plain r²SCAN's. The spectrum is of independent electrons on a finer mesh, with the empty bands raised by HSE06's shift. Tauc's line is fitted where α is 30,000 to 200,000 per cm, and no gap is given where it ends well below the cells' lowest transitions. The index is at 633 nm, from ε∞ in a finite field, with that spectrum's dispersion.", "check_against_measurements": {"summary": "Against measurements on dense films and bulk glasses of oxides and oxynitrides, this method's mean error, and its root-mean-square error in a change, were: density 1% low and 5% (45 cases); Young's modulus 18% low and 21% (29 cases); index 1% high and 3% (34 cases); dielectric constant κ 3% low and 37% (76 cases); Tauc gap 13% low and 23% (31 cases, and 1 with no value). Over amorphous materials of all sorts, they were 1% high and 2% for 50 bond lengths, and 1% high and 13% for 53 coordination numbers. No formation energy or thermal conductivity was compared.", "properties": {"density": {"bar": "met", "least_change_taken_as_resolved": "12%"}, "Young's modulus": {"bar": "missed, with an error in a change of 21% (23% among films), against a bar of 11% and 64% for predicting no change", "least_change_taken_as_resolved": "26%"}, "refractive index": {"bar": "missed, with an error in a change of 4.1% among films, against a bar of 3.5% and 19% for predicting no change", "least_change_taken_as_resolved": "7%"}, "dielectric constant κ": {"bar": "missed, with an error in a change of 37% (45% among films), against a bar of 15% and 90% for predicting no change", "least_change_taken_as_resolved": "57%"}, "Tauc gap": {"bar": "missed, with an error in a change of 23%, against a bar of 9% and 39% for predicting no change", "least_change_taken_as_resolved": "26%"}, "mean bond length": {"bar": "missed, with an error in a change of 2.7% among films, against a bar of 2% and 22% for predicting no change", "least_change_taken_as_resolved": "4%"}, "mean coordination number": {"bar": "missed, with an error in a change of 13% (15% among films), against a bar of 10% and 69% for predicting no change", "least_change_taken_as_resolved": "17%"}}}, "known_limit": "In the comparison with measurements, five of nine films with much La or Zr had a calculated κ of 1.6 to 1.8 times the measured one, though two of LaLuO₃ had a third too little. So a rise in κ that comes from adding either may not be real.", "atoms_in_the_cell": {"Al": 3, "La": 11, "O": 63, "Te": 21}, "density_g_per_cm3": 5.639, "youngs_modulus_gpa": 50.918, "mean_coordination": 5.057, "mean_bond_length_angstrom": 2.217, "formation_energy_ev_per_atom": -2.104, "static_dielectric_constant": 15.857, "refractive_index": 2.064, "tauc_gap_ev": 3.585, "bulk_modulus_gpa": 43.405, "shear_modulus_gpa": 19.517, "electronic_dielectric_constant": 4.063, "hse06_gap_between_levels_at_gamma_ev": 3.869, "failures": [], "structure_from_the_learned_potential": {"cubic_cell_side_angstrom": 11.527, "positions_angstrom": {"Al": [[6.433, 3.722, 9.099], [0.616, 0.074, 9.137], [1.124, 9.419, 1.828]], "La": [[7.732, 10.382, 2.876], [3.351, 11.195, 3.459], [4.587, 4.02, 5.788], [1.346, 5.998, 0.711], [8.92, 2.848, 3.761], [9.491, 8.082, 0.309], [3.545, 11.468, 11.057], [7.412, 0.23, 6.445], [6.92, 6.1, 3.103], [3.989, 5.978, 8.954], [0.963, 2.138, 5.633]], "O": [[7.503, 3.636, 1.714], [10.792, 10.611, 9.973], [9.392, 8.41, 3.195], [5.397, 10.553, 2.183], [5.109, 9.523, 11.114], [9.141, 5.363, 3.856], [9.621, 1.721, 5.96], [3.155, 1.501, 1.31], [10.983, 8.589, 5.766], [2.122, 11.47, 5.479], [4.055, 8.693, 4.091], [0.073, 3.759, 10.115], [2.032, 4.277, 5.35], [5.677, 1.737, 6.808], [8.869, 0.029, 8.291], [7.107, 1.078, 3.932], [4.496, 5.947, 4.04], [5.188, 4.259, 8.033], [1.929, 9.112, 6.321], [6.331, 3.69, 3.993], [8.421, 6.085, 1.13], [6.779, 8.317, 4.343], [11.178, 3.517, 4.024], [7.214, 2.16, 9.181], [5.493, 10.581, 5.264], [1.336, 6.473, 9.831], [11.486, 10.728, 7.59], [10.161, 3.777, 1.649], [8.415, 4.042, 6.306], [6.153, 11.143, 8.895], [1.36, 9.474, 3.653], [3.093, 2.248, 6.626], [1.212, 0.999, 10.577], [6.464, 5.824, 5.944], [10.567, 5.831, 11.272], [0.171, 10.93, 1.588], [0.226, 8.125, 1.076], [5.715, 1.057, 11.364], [6.48, 6.934, 8.491], [3.208, 6.176, 6.709], [0.066, 6.178, 4.997], [3.527, 8.331, 8.527], [2.119, 10.561, 9.05], [5.407, 5.913, 1.322], [8.772, 10.207, 5.122], [2.03, 4.04, 2.025], [11.151, 3.892, 6.873], [8.05, 9.147, 9.809], [3.376, 5.129, 11.152], [7.046, 9.285, 7.128], [2.72, 10.023, 1.351], [0.754, 1.672, 8.228], [9.475, 0.832, 2.518], [10.369, 7.734, 9.52], [9.028, 10.392, 0.817], [4.347, 1.841, 4.149], [6.979, 8.44, 1.509], [3.855, 1.436, 9.136], [5.942, 4.402, 10.64], [2.104, 4.315, 8.172], [1.529, 1.449, 3.42], [7.888, 4.688, 8.73], [2.63, 7.155, 2.233]], "Te": [[2.979, 7.049, 4.06], [5.784, 2.149, 3.009], [11.075, 5.957, 9.44], [10.25, 0.312, 0.867], [9.232, 8.347, 5.063], [4.792, 4.332, 0.602], [9.592, 2.992, 7.399], [7.116, 0.595, 10.242], [4.085, 0.848, 7.37], [1.468, 2.269, 1.737], [5.444, 8.74, 5.611], [0.607, 10.236, 5.296], [8.804, 4.345, 0.481], [1.401, 5.433, 6.69], [9.832, 9.937, 8.445], [6.386, 8.925, 8.939], [7.785, 5.922, 7.255], [11.004, 5.312, 3.457], [1.614, 2.806, 9.574], [5.098, 8.839, 1.327], [1.774, 8.851, 8.245]]}}, "structure_relaxed_by_dft": {"cubic_cell_side_angstrom": 11.597, "positions_angstrom": {"Al": [[6.437, 3.759, 9.156], [0.645, 0.094, 9.201], [1.109, 9.505, 1.865]], "La": [[7.78, 10.452, 2.872], [3.379, 11.255, 3.465], [4.594, 4.035, 5.841], [1.364, 6.064, 0.713], [8.991, 2.855, 3.782], [9.551, 8.128, 0.339], [3.554, 11.545, 11.134], [7.439, 0.203, 6.467], [6.959, 6.077, 3.194], [3.968, 6.021, 8.973], [1.0, 2.134, 5.66]], "O": [[7.594, 3.69, 1.79], [10.854, 10.731, 10.032], [9.457, 8.505, 3.197], [5.424, 10.602, 2.2], [5.103, 9.596, 11.187], [9.228, 5.397, 3.899], [9.626, 1.744, 6.007], [3.146, 1.51, 1.31], [11.028, 8.664, 5.764], [2.142, 11.523, 5.496], [4.068, 8.72, 4.132], [0.152, 3.789, 10.22], [2.032, 4.277, 5.418], [5.705, 1.715, 6.848], [8.937, 0.018, 8.302], [7.154, 1.09, 3.932], [4.507, 5.979, 4.108], [5.194, 4.293, 8.075], [1.909, 9.179, 6.386], [6.358, 3.69, 4.04], [8.498, 6.127, 1.19], [6.801, 8.338, 4.336], [11.241, 3.527, 4.07], [7.209, 2.19, 9.244], [5.543, 10.615, 5.256], [1.34, 6.529, 9.896], [11.568, 10.81, 7.655], [10.238, 3.821, 1.699], [8.538, 4.125, 6.356], [6.229, 11.211, 8.907], [1.364, 9.54, 3.691], [3.128, 2.222, 6.655], [1.26, 1.02, 10.635], [6.518, 5.82, 5.979], [10.644, 5.853, 11.374], [0.126, 10.995, 1.638], [0.24, 8.189, 1.103], [5.748, 1.016, 11.382], [6.478, 6.993, 8.48], [3.155, 6.193, 6.74], [0.081, 6.167, 5.042], [3.505, 8.367, 8.558], [2.122, 10.601, 9.117], [5.511, 5.932, 1.357], [8.798, 10.258, 5.126], [1.999, 4.043, 1.952], [11.257, 3.851, 6.91], [8.08, 9.166, 9.826], [3.44, 5.309, 11.252], [7.079, 9.328, 7.145], [2.709, 10.105, 1.387], [0.79, 1.69, 8.286], [9.503, 0.849, 2.494], [10.451, 7.77, 9.643], [9.098, 10.456, 0.816], [4.401, 1.812, 4.145], [7.04, 8.555, 1.464], [3.891, 1.398, 9.162], [5.935, 4.43, 10.7], [2.1, 4.329, 8.215], [1.553, 1.485, 3.435], [7.871, 4.738, 8.761], [2.659, 7.149, 2.286]], "Te": [[2.996, 7.08, 4.105], [5.838, 2.165, 3.033], [11.146, 6.007, 9.536], [10.304, 0.303, 0.873], [9.292, 8.416, 5.059], [4.805, 4.419, 0.598], [9.661, 3.025, 7.421], [7.154, 0.608, 10.258], [4.117, 0.827, 7.403], [1.462, 2.26, 1.736], [5.486, 8.782, 5.605], [0.638, 10.294, 5.333], [8.88, 4.396, 0.543], [1.36, 5.43, 6.739], [9.933, 10.04, 8.495], [6.434, 8.983, 8.95], [7.815, 5.972, 7.307], [11.079, 5.317, 3.499], [1.647, 2.832, 9.615], [5.166, 8.904, 1.316], [1.763, 8.908, 8.305]]}}, "run_times": ["melt and quench on the learned potential PET-MAD-S 1.6 (with VASP's single points, to correct its pressure), 6 runs (98 to 103 atoms): 3,848 to 8,140 s each on 4 vCPUs (AMD EPYC, Intel Xeon).", "r²SCAN+rVV10 relaxation in VASP, 6 runs (98 to 103 atoms): 881 to 2,777 s each on 16 vCPUs (AMD EPYC).", "r²SCAN response to a field in VASP, 4 runs (98 to 103 atoms): 1,598 to 5,006 s each on 16 vCPUs (AMD EPYC, Intel Xeon).", "r²SCAN+rVV10 force constants in VASP, 4 runs (98 to 103 atoms): 1,165 to 1,629 s each on 16 vCPUs (AMD EPYC).", "r²SCAN+rVV10 elastic constants in VASP, 6 runs (98 to 103 atoms): 1,545 to 3,472 s each on 16 vCPUs (AMD EPYC).", "HSE06 levels in VASP, 4 runs (98 to 103 atoms): 267 to 564 s each on 16 vCPUs (AMD EPYC).", "r²SCAN optical spectrum in VASP, 4 runs (98 to 103 atoms): 639 to 1,551 s each on 16 vCPUs (AMD EPYC, Intel Xeon)."]}